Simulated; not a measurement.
{"formula": "NaLa(CO3)2", "space_group": "Pmc2_1", "property": "large polarons", "method": {"name": "r²SCAN, by Fröhlich's model and Feynman's solution of it, from the band masses, the Born charges and the vibrations at Γ", "program": "dft", "known_error": "In our tests on six simple semiconductors and halides, the electrons' coupling lay within 20% of the value that follows from measurements in five (listed by Devreese, arXiv:cond-mat/0004497) and was half of it in CuCl (whose measured phonon we took from memory), and holes, edges of d or f bands and compounds of Pb, Bi or Po weren't tested."}, "notes": ["Masses are in electron masses, at the polar phonons' energy from each band edge, and α is the Fröhlich coupling. The model leaves out short-range forces, which can trap a carrier whatever its α.", "Here k is in the reciprocal vectors of the cell that is given.", "The remaining notes are on the crystal's structure and ground state.", "The gap in r²SCAN is typically 20 to 30% too narrow, by our tests."], "caution": "Some of these results are doubtful; see the notes after them.", "values": {"electron_frohlich_coupling": 10.4, "electron_polaron_binding_meV": null, "electron_polaron_mass_m_e": null, "hole_frohlich_coupling": 7.48, "hole_polaron_binding_meV": null, "hole_polaron_mass_m_e": null, "mean_longitudinal_polar_phonon_meV": 53}, "structure": {"cell": {"a": 5.171, "b": 6.439, "c": 7.188}, "sites": [["Na", "2a", 0, 0.0231, 0], ["La", "2b", 0.5, 0.365, 0.2986], ["C", "2a", 0, 0.4675, 0.969], ["C", "2b", 0.5, 0.0863, 0.7161], ["O", "2a", 0, 0.3557, 0.3866], ["O", "2b", 0.5, 0.2673, 0.6385], ["O", "4c", 0.2174, 0.3788, 0.0049], ["O", "4c", 0.288, 0.0081, 0.2527]], "relaxed_in": "r²SCAN", "starting_structure": "a calculated one from the Materials Project"}, "ground_state": {"method": "r²SCAN", "program": "dft", "energy_above_hull_meV_per_atom": 0, "magnetic_order": "none"}, "notes_on_the_results": {"notes": ["ε∞ is 2.91 and ε₀ is 9.16, and 1/ε∞ − 1/ε₀, as a mean over directions, is 0.234. The longitudinal polar modes that screen most lie between 30 and 191 meV. One mean stands for them only roughly.", "Electrons, at Γ: the conductivity mass is 6.3, and α uses ⟨√m⟩² = 6.9. Summed over the polar modes, α is 10.38, and with a mean phonon of 53 meV the length √(ħ/2mω) is 3.2 Å. The polaron is bound by 759 meV, and its mass is 1500. With the band's anisotropy, the coupling is taken to add to the polaron's mass as α = 11.62 would in a round band. By direction and band, the masses run from about 4.1 to 17 or more, so one mass stands for them only roughly. The polaron's binding and mass count as no value, since so strongly coupled a carrier may well trap itself and hop, which a large polaron's model doesn't describe. At the zone-boundary point k = (0, 0.5, 0) the conduction bands are within 0.04 eV of this edge, which a parabola with that conductivity mass wouldn't be, so the electrons' values are rough.", "Holes, at the zone-boundary point k = (0, 0.5, 0): the conductivity mass is 3.0, and α uses ⟨√m⟩² = 3.5. Summed over the polar modes, α is 7.48, and with a mean phonon of 52 meV the length √(ħ/2mω) is 4.6 Å. The polaron is bound by 462 meV, and its mass is 160. With the band's anisotropy, the coupling is taken to add to the polaron's mass as α = 8.74 would in a round band. By direction and band, the masses run from about 1.5 to 7.8 or more, so one mass stands for them only roughly. The polaron's binding and mass count as no value, since so strongly coupled a carrier may well trap itself and hop, which a large polaron's model doesn't describe."]}, "run_times": {"this_property": ["r²SCAN DFPT Γ-point phonons, permittivity and Born charges with their ground state (20 atoms, 48 k-points, further k-points of its own for the field's response): 41 s on 16 vCPUs (AMD EPYC).", "r²SCAN single point with band energies, 2 runs (20 atoms, 48 k-points, bands at 56 k-points): 9 to 10 s each on 16 vCPUs (AMD EPYC).", "Together these used 16 vCPU-minutes."]}}